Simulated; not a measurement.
{"formula": "SrAg2NpBr8", "space_group": "P-1", "property": "relaxed structure and formation energy", "method": {"name": "r²SCAN+rVV10", "program": "dft", "known_error": "On compounds of Pa to Cm in our tests, with or without rVV10, it missed over 50 measured formation enthalpies by 0.07 to 0.08 eV per atom and 147 volumes by 2.2% on average."}, "notes": ["A learned potential took the relaxation's first steps, and DFT finished it. No distortion of lower symmetry was looked for, except any that an order of spins or orbitals brings, so the crystal may be unstable against one.", "The values with spin–orbit coupling rest on a further run, with no atom moved and the spins started along c. All the others leave it out. With Pa to Cm we haven't tested the coupling's effect on the formation energy against measurement, and it can differ much between functionals and between programs.", "The hull is built from a list of measured and predicted phases of these elements, in the same method. Most of those were relaxed by a learned potential and then loosely by DFT, which in a few left the potential's cell as it was.", "In our tests the cohesive energies of 22 transition metals missed by 0.4 eV per atom on average, and a compound carries its elements' errors in proportion.", "In our tests the cohesive energies of Th to Cm missed by up to 1 eV per atom.", "A label such as Br1 counts that element's sites, in the structure's order.", "Our list of phases has no other structure of this formula, so none was compared.", "A partly filled 5f shell has several states in r²SCAN, and a calculation can end in one that is up to 0.1 eV per atom above the lowest, with another gap and another ranking of the magnetic orders.", "The moments on neptunium are the spins alone, without the orbital moment, which opposes the spin and is usually as large or larger. The real moments on neptunium, and their order, may be quite different, or they may vanish.", "Neptunium has no stable isotope, so this crystal is radioactive.", "r²SCAN+rVV10 can choose the wrong magnetic order, or give one to a crystal that really has none."], "caution": "Some of these results are doubtful; see the notes after them.", "values": {"formation_energy_eV_per_atom": -1.39, "energy_above_hull_meV_per_atom": 40, "cohesive_energy_eV_per_atom": 3.48, "band_gap_eV": 1.0, "gap_is_direct": false, "least_direct_gap_eV": 1.02, "density_g_per_cm3": 5.15, "volume_Å3_per_atom": 31.71, "magnetic_order": "ferromagnetic", "kind_of_order_is_decided_in_this_method": false, "net_moment_μB_per_formula_unit": 3.0, "formation_energy_with_spin_orbit_eV_per_atom": -1.384, "band_gap_with_spin_orbit_eV": 1.06, "dimensions_of_bonding": 3, "is_polar": false, "nearest_neighbours_Å": {"Ag–Br": 2.6, "Np–Br": 2.74, "Sr–Br": 2.99}, "neighbours": {"Ag": "4 Br (2 at 2.60, 1 at 2.84 and 1 at 2.91 Å) [AgBr₄, with angles of 92 to 153°]", "Sr": "6 Br (2 at 2.99, 2 at 3.07 and 2 at 3.13 Å) [SrBr₆ octahedron, angles 77 to 103°]", "Np": "6 Br (2 at 2.74, 2 at 2.76 and 2 at 2.83 Å) [NpBr₆ octahedron]", "Br1": "1 Np at 2.83 Å, 1 Ag at 2.91 Å and 1 Sr at 3.13 Å", "Br2": "1 Np at 2.76 Å and 1 Sr at 3.07 Å", "Br3": "1 Ag at 2.60 Å and 1 Np at 2.74 Å", "Br4": "2 Ag at 2.60 and 2.84 Å and 1 Sr at 2.99 Å"}, "shortest_distances_of_other_pairs_Å": {"Ag–Ag": 3.66}, "lowest_mixture_of_other_formulas": [{"formula": "Ag2NpBr6", "space_group": "R-3", "share_of_atoms": 0.75, "formation_energy_eV_per_atom": -1.099, "structure_is_from": "Alexandria"}, {"formula": "SrBr2", "space_group": "P4/n", "share_of_atoms": 0.25, "formation_energy_eV_per_atom": -2.424, "structure_is_from": "the Materials Project"}], "energy_above_that_mixture_meV_per_atom": 40}, "structure": {"cell": {"a": 6.76, "b": 6.863, "c": 8.874, "alpha": 70.9, "beta": 89.62, "gamma": 78.57}, "sites": [["Ag", "2i", 0.5102, 0.2908, 0.1926], ["Sr", "1a", 0, 0, 0], ["Np", "1b", 0, 0, 0.5], ["Br", "2i", 0.0833, 0.2758, 0.2029], ["Br", "2i", 0.1296, 0.232, 0.6674], ["Br", "2i", 0.3794, 0.7601, 0.5147], ["Br", "2i", 0.4196, 0.7389, 0.0879]], "relaxed_in": "r²SCAN+rVV10", "before_relaxation": {"source": "a calculated one from the Alexandria database", "space_group": "P-1", "cell": {"a": 7.066, "b": 7.393, "c": 8.986, "alpha": 73.02, "beta": 89.61, "gamma": 78.1}, "sites": [["Ag", "2i", 0.4733, 0.3419, 0.1843], ["Sr", "1a", 0, 0, 0], ["Np", "1b", 0, 0, 0.5], ["Br", "2i", 0.1, 0.2434, 0.2148], ["Br", "2i", 0.1224, 0.213, 0.6746], ["Br", "2i", 0.3634, 0.7646, 0.5293], ["Br", "2i", 0.4024, 0.7423, 0.074]]}}, "notes_on_the_results": {"notes": ["Another state ties with parallel spins, which are shown by convention.", "The lowest orders that were compared lie within 1 meV per magnetic atom of each other, so in this method the crystal would order only below about 10 K, if at all, unless other pairs of spins couple more strongly.", "Through its 4 Br, Ag shares an edge with 1 Ag, and corners with 3 Sr and 2 Np. Through its 6 Br, Sr shares edges with 2 Np, and corners with 6 Ag. Through its 6 Br, Np shares edges with 2 Sr, and corners with 4 Ag.", "The formation energy is relative to fcc Ag, fcc Sr (ferromagnetic in r²SCAN+rVV10, unlike the real metal; the moments lower that metal by about 8 meV per Sr atom), α-Np and solid Br₂.", "The magnetic order is undecided, since the lowest states are too close to rank with confidence.", "The band gap is indirect, from a point near k = (0.46, 0.37, 0.52) to the zone-boundary point k = (0, 0, 0.5). Both edges of the gap belong to the majority spin. The least direct gap within one spin lies at the zone-boundary point k = (0.5, 0.5, 0.5). r²SCAN puts the filled 5f levels of neptunium too high and the empty ones too low, so the real gap may be much wider than r²SCAN's, as it was by 1.5 to 2 eV in our tests of three dioxides. Here k is in the reciprocal axes of the conventional cell."]}, "run_times": {"relaxation_and_ground_state": ["The learned potential PET-OMat, first guess at the structure, which DFT may not use (12 atoms): 9 s on 4 vCPUs (AMD EPYC).", "r²SCAN+rVV10 single point, 21 runs (spin-polarised): from 22 s (12 atoms, 36 k-points, light settings) to 6.3 min (24 atoms, 36 k-points, light settings) on 16 vCPUs, summing to 38 min.", "r²SCAN+rVV10 single point (12 atoms, 24 k-points, light settings): 53 s on 4 vCPUs (Intel Xeon).", "r²SCAN+rVV10 relaxation, 2 runs (12 atoms, 24 k-points, spin-polarised): 2.2 min (2 steps) and 6.3 min (15 steps) on 16 vCPUs (Intel Xeon).", "r²SCAN+rVV10 single point with band energies, 3 runs (12 atoms, spin-polarised): from 61 s (40 k-points, bands at 17 k-points) to 3.3 min (120 k-points, bands at 196 k-points) on 16 vCPUs (Intel Xeon), summing to 7.2 min.", "r²SCAN+rVV10+SOC single point with band energies (12 atoms, 40 k-points, bands at 17 k-points): 3.1 min on 16 vCPUs (Intel Xeon).", "Together these used 15 vCPU-hours."]}}